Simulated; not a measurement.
{"formula": "C11H15Cl2NO2", "space_group": "P2_1", "property": "band gap", "method": {"name": "HSE06, without phonons or spin–orbit coupling, but for the values that name the coupling", "program": "dft", "known_error": "In our tests on crystals of molecules or rare-gas atoms, HSE06's gap was 2 to 4.6 eV narrower than our G₀W₀'s and 3.8 narrower than one measured band gap, though 0.3 above one edge of absorption."}, "notes": ["Coordinates of k are in the reciprocal axes of the conventional cell."], "values": {"band_gap_eV": 5.18, "gap_type": "direct", "valence_top_at": "zone-boundary point k = (0, 0, 0.5)", "conduction_bottom_at": "zone-boundary point k = (0, 0, 0.5)", "least_direct_gap_eV": 5.18, "band_gap_with_spin_orbit_eV": 5.18}, "structure": {"cell": {"a": 7.163, "b": 6.004, "c": 14.088, "beta": 88.39}, "sites": [["C", "2a", 0.0995, 0, 0.2049], ["C", "2a", 0.1154, 0.4812, 0.7873], ["C", "2a", 0.1347, 0.393, 0.6113], ["C", "2a", 0.182, 0.1972, 0.2564], ["C", "2a", 0.1753, 0.2501, 0.8207], ["C", "2a", 0.1823, 0.5307, 0.6868], ["C", "2a", 0.1831, 0.4477, 0.518], ["C", "2a", 0.2815, 0.6434, 0.5002], ["C", "2a", 0.2838, 0.7235, 0.6665], ["C", "2a", 0.333, 0.7819, 0.5737], ["C", "2a", 0.3729, 0.238, 0.8527], ["H", "2a", 0.0559, 0.2411, 0.6243], ["H", "2a", 0.0874, 0.9167, 0.0587], ["H", "2a", 0.0855, 0.1861, 0.8785], ["H", "2a", 0.1139, 0.3525, 0.2366], ["H", "2a", 0.1609, 0.8458, 0.2309], ["H", "2a", 0.157, 0.1788, 0.0784], ["H", "2a", 0.1438, 0.3401, 0.4602], ["H", "2a", 0.1607, 0.1285, 0.7633], ["H", "2a", 0.1658, 0.1732, 0.3327], ["H", "2a", 0.1752, 0.6062, 0.8342], ["H", "2a", 0.2999, 0.9624, 0.0993], ["H", "2a", 0.331, 0.2109, 0.2392], ["H", "2a", 0.3266, 0.8291, 0.7245], ["H", "2a", 0.4099, 0.9332, 0.5586], ["H", "2a", 0.4602, 0.544, 0.0824], ["O", "2a", 0.4068, 0.0488, 0.8977], ["O", "2a", 0.4895, 0.3827, 0.8378], ["N", "2a", 0.1628, 0.0154, 0.1028], ["Cl", "2a", 0.1963, 0.51, 0.0351], ["Cl", "2a", 0.3459, 0.7173, 0.3841]], "relaxed_in": "r²SCAN+rVV10", "starting_structure": "a measured one from the Crystallography Open Database"}, "ground_state": {"method": "r²SCAN+rVV10", "program": "dft", "energy_above_hull_meV_per_atom": 144, "band_gap_eV": 4.35, "magnetic_order": "none"}, "notes_on_the_results": {"notes": ["Spin–orbit coupling doesn't change the gap in r²SCAN on this structure, and so is taken not to change HSE06's.", "The remaining notes are on the crystal's structure and ground state.", "Its volume ends 6% smaller than in the measured structure from which it began. The calculation leaves out thermal and zero-point expansion."]}, "run_times": {"this_property": ["HSE06 single point with band energies (62 atoms, 8 k-points, bands at 4 k-points): 29 s on 16 vCPUs (AMD EPYC).", "r²SCAN single point, 2 runs (62 atoms): 10 s (18 k-points) and 20 s (64 k-points) on 16 vCPUs (AMD EPYC).", "r²SCAN single point with band energies, 2 runs (62 atoms, 18 k-points): 14 s (bands at 5 k-points) and 33 s (bands at 57 k-points) on 16 vCPUs (AMD EPYC).", "r²SCAN+SOC single point with band energies (62 atoms, 18 k-points, with a search for the band edges over many further k-points): 2.2 min on 16 vCPUs (AMD EPYC).", "Together these used 63 vCPU-minutes.", "Of these, the runs added for a study of the band edges with spin–orbit coupling (methods run: r²SCAN, r²SCAN+SOC) used 55 vCPU-minutes.", "A calculation may also rest on runs that weren't added for it."]}}